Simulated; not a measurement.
{"formula": "CaBi6V4O20", "space_group": "P-1", "property": "point defect", "of": {"defect": "interstitial H"}, "method": {"name": "r²SCAN supercell at one k-point, searched from several starting structures in PBEsol, corrected for its size, and set against HSE06's band edges", "program": "VASP 6.6.1, with our DFT code for the band edges and the permittivity, and pydefect 0.10.1 for the correction"}, "notes": ["Charges from +1 to −3 were calculated, in a supercell of 93 atoms whose images lie 10.5 Å apart. There, at one mean-value k-point, away from Γ, VASP relaxed 16 defect structures with PBEsol, and then, with r²SCAN, the best at each charge that the defect held. A relaxation stops, often at its first step in the second functional, once it is predicted to gain under 4 meV more in the first or 8 meV in the second, and that gain is counted. One that runs out of steps may have up to 50 meV left. The size correction (after Kumagai and Oba) uses a static permittivity of 23 to 79 by axis.", "The remaining notes are on the crystal's structure and ground state.", "With spin–orbit coupling a gap in r²SCAN is usually too narrow, so it needn't be nearer the real one than the gap without."], "caution": "Some of these results are doubtful; see the notes after them.", "structure": {"cell": {"a": 7.069, "b": 7.882, "c": 9.441, "alpha": 106.35, "beta": 94.35, "gamma": 112.91}, "sites": [["Ca", "1a", 0, 0, 0], ["Bi", "2i", 0.1975, 0.7113, 0.6714], ["Bi", "2i", 0.3491, 0.1334, 0.5214], ["Bi", "2i", 0.4205, 0.7896, 0.0699], ["V", "2i", 0.0553, 0.2704, 0.7635], ["V", "2i", 0.3363, 0.3845, 0.2543], ["O", "2i", 0.0611, 0.8052, 0.4214], ["O", "2i", 0.0961, 0.2243, 0.2652], ["O", "2i", 0.1181, 0.8355, 0.1341], ["O", "2i", 0.1653, 0.5232, 0.8351], ["O", "2i", 0.2462, 0.1882, 0.7595], ["O", "2i", 0.3366, 0.9094, 0.8939], ["O", "2i", 0.3449, 0.2925, 0.0697], ["O", "2i", 0.3565, 0.6188, 0.3082], ["O", "2i", 0.4488, 0.9651, 0.6286], ["O", "2i", 0.4675, 0.6226, 0.6332]], "relaxed_in": "r²SCAN", "starting_structure": "a calculated one from the Materials Cloud three-dimensional crystals database, as copied in the data set Massive Atomic Diversity"}, "values": {"host_band_gap_eV": 3.98, "stable_charges": null, "transition_levels": [{"charges": "+1/0", "above_valence_band_eV": 2.9, "below_conduction_band_eV": 1.08}, {"charges": "0/-1", "above_valence_band_eV": null, "below_conduction_band_eV": null}], "formation_energy_with_fermi_level_at_valence_band_top_eV": {"+1": -1.72, "0": 1.18, "-1": null}, "formation_energy_with_fermi_level_in_mid_gap_eV": 0.27, "growth_for_these_energies": {"favours_the_defect": "most", "chemical_potentials_from_elements_at_0_K_eV": {"H": -0.71}, "in_equilibrium_with": ["H₂ gas at 1000 K and 1 bar"]}, "unpaired_electrons": {"+1": 0, "0": 1, "-1": 0}, "capture_of_a_carrier": {"charge_before": 0, "captures": "hole", "zero_phonon_line_eV": 2.9, "relaxation_energy_eV": 1.08, "mean_phonon_energy_meV": 73, "huang_rhys_factor": null, "classical_barrier_to_nonradiative_capture_eV": 0.76, "emission_peak_if_radiative_eV": 1.82, "emission_width_at_300_K_eV": 0.7}}, "ground_state": {"method": "r²SCAN", "program": "our DFT code", "energy_above_hull_meV_per_atom": 0, "magnetic_order": "none"}, "notes_on_the_results": {"notes": ["Aligned by the mean electrostatic potential, HSE06's valence-band top lies 0.47 eV below r²SCAN's, and its conduction-band bottom 0.43 eV above r²SCAN's, whose gap is 3.08 eV with the supercell's settings. These values leave out spin–orbit coupling, which narrows the ground state's gap by 0.16 eV. Unless it is said below, a deep level stays put while those edges move, so its depth changes by that edge's shift.", "At a charge of +1, it has 2 O at 1.19 to 1.22 Å. At a charge of 0, with one unpaired electron and 85% of the atoms' spin on one V, it has 1 O at 1.03 Å. At a charge of −2, with one unpaired electron and 83% of the atoms' spin on one V, it has 1 Bi at 2.00 Å, 1 V at 2.27 Å and 2 O at 2.35 Å.", "At a charge of 0 the defect can capture a hole from the valence-band top, which frees 2.90 eV. The atoms then move, by 4.5 amu^½ Å in mass-weighted distance, and give 1.08 eV to phonons, so the emission peaks at 1.82 eV. Of that relaxation, 0.30 eV is the correction for the cell's size, mostly for the ions' polarisation beyond it. The motion and its forces are only those within the cell. By the forces that set off that motion, the phonons' mean energy is 73 meV, and so the Huang–Rhys factor is 15. That makes the band 0.66 eV wide at half its height in the cold, and 0.70 eV at 300 K. The two states' parabolas cross 0.76 eV up, which is the classical barrier to capture without light. Any error in HSE06's gap passes into these energies. Stiff modes rule the phonons' mean energy, and far softer ones the atoms' motion, so that Huang–Rhys factor can't be trusted. The hole is taken from its band's edge, though by this method it first traps itself in this crystal, by 0.31 eV, which would lower the zero-phonon line by as much. In our tests in GaN, this method's emission peaks were 0.15 to 0.9 eV too low.", "The closed shell at a charge of −1 came out unstable beside a stable open one, from whose structure it wasn't started. So a lower form or spin of it may have been missed, and its energy and levels aren't settled. A charge more negative than −1 would be unusual for this defect, and isn't counted. Its last electrons may be trapped on the host's atoms beside it. Whether a charge more negative than −1 is stable isn't known, since that turns on an energy that this method can't give.", "These numbers aren't settled, and are only for information. The charges that came out stable are +1, 0 and −2. With the Fermi level at the valence-band top, the formation energy came out at 5.22 eV at a charge of −1 and 8.51 eV at −2. Counted from the valence-band top, the runs put the level (0/−2) at 3.67 eV.", "H₂ is taken as no richer than at 1000 K and 1 bar, and all else is at 0 K. Steam and hydrogen's other gaseous compounds are counted only as solids at 0 K, so in a crystal that hydrogen reduces easily the true formation energy is higher. With the Fermi level less than 1.72 eV above the valence-band top its energy is below zero, so it would form until it had pushed the Fermi level back.", "Its structure at a charge of −1 isn't described here, and may differ by bonds that are broken or made. Only its likeliest places were calculated, so a lower one may have been missed. Only the nearest neighbours are listed, so longer bonds may be left out. In such a compound of Bi and V, HSE06's gap may be too wide as well as too narrow, and the levels' depths err with it. The edges' error also passes into the formation energies of charged states, and of those with a shallow or localised carrier.", "The remaining notes are on the crystal's structure and ground state.", "The ground state's band edges weren't searched for again with spin–orbit coupling, so its gap with that may be too wide.", "Without spin–orbit coupling, a wide gap in r²SCAN of an oxide of Bi is typically within about 10% of the measured edge of absorption."], "on_the_method": {"known_error": "This sort of defect wasn't checked systematically, but donors' levels deeper than 0.1 eV were 0.4 eV from measured ones on average, and anion vacancies' 0.6 eV; formation energies were 0.5 eV off for Schottky and Frenkel pairs, nearly all in halides, and a like calculation of neutral oxygen vacancies was 0.8 eV off."}}, "run_times": {"this_property": ["Our DFT code, r²SCAN single point (31 atoms, 24 k-points): 11 s on 16 vCPUs (AMD EPYC).", "Our DFT code, HSE06 single point with band energies (31 atoms, 18 k-points, bands at 4 k-points): 3.7 min on 16 vCPUs (AMD EPYC).", "Our DFT code, r²SCAN single point with band energies (31 atoms, 48 k-points, bands at 4 k-points): 14 s on 16 vCPUs (AMD EPYC).", "Our DFT code, r²SCAN DFPT Γ-point phonons, permittivity and Born charges with their ground state (31 atoms, 24 k-points, further k-points of its own for the field's response): 2.0 min on 16 vCPUs (AMD EPYC).", "Our DFT code, r²SCAN DFPT Γ-point phonons with their ground state (31 atoms, 100 k-points): 6.3 min on 16 vCPUs (AMD EPYC).", "pydefect, finite-size charge corrections, 19 runs: 2 to 4 s each on 4 vCPUs (AMD EPYC), summing to 51 s.", "Its runs, timed or not, include those on the perfect crystal, and any on an element, but not those behind its hull of competing phases."]}}